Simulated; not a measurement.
{"formula": "BiAlS3", "space_group": "Ama2", "property": "spin–orbit splittings at the band edges", "method": {"name": "r²SCAN with spin–orbit coupling", "program": "dft", "known_error": "In our tests on 11 semiconductors with no atom heavier than tellurium, r²SCAN's split-off energies were typically 5% under the measured ones (in Carrier and Wei, arXiv:cond-mat/0403409), while its gaps are usually too narrow, and its spin splittings have had only one test against measurement (Sakano et al., arXiv:1205.3005)."}, "notes": ["The bands, and so the gap, were made self-consistent with spin–orbit coupling, with no atom moved.", "Coordinates of k are in the reciprocal axes of the conventional cell.", "The remaining notes are on the crystal's structure and ground state.", "Without spin–orbit coupling, the gap in r²SCAN+rVV10 of a compound of Pb, Bi or Po can be far wider than the real one, as it is in PbTe and Bi₂Te₃.", "With spin–orbit coupling a gap in r²SCAN+rVV10 is usually too narrow, so it needn't be nearer the real one than the gap without."], "caution": "The crystal's structure or ground state is in some doubt; see the notes after the results.", "values": {"r²SCAN_gap_without_the_coupling_eV": 2.29, "r²SCAN_gap_with_the_coupling_eV": 1.69, "valence_top_at": "near k = (0.18, 0, 0)", "conduction_bottom_at": "near k = (0.02, 1, 0)", "valence_spin_splitting_meV": 17, "conduction_spin_splitting_meV": 32, "conduction_spin_splitting_coefficient_α_eV_Å": 0.48}, "structure": {"cell": {"a": 3.872, "b": 21.323, "c": 6.219}, "sites": [["Bi", "4b", 0.25, 0.1634, 0], ["Al", "4b", 0.25, 0.3862, 0.0546], ["S", "4b", 0.25, 0.0711, 0.7024], ["S", "4b", 0.25, 0.29, 0.2064], ["S", "4b", 0.25, 0.4066, 0.7055]], "relaxed_in": "r²SCAN+rVV10", "starting_structure": "a calculated one from the Alexandria database"}, "ground_state": {"method": "r²SCAN+rVV10", "program": "dft", "energy_above_hull_meV_per_atom": 50, "magnetic_order": "none"}, "notes_on_the_results": {"notes": ["Without the coupling, neither edge is a threefold level that lies clear of the other bands, so no split-off energy is given.", "Spins at the valence edge: the band's two branches lie 17 meV apart, with their spins along [0 1 0]. The edge is a valley away from the k-points at which time reversal makes them meet, so it has no linear coefficient. Of such points the band comes nearest to the edge at the zone-boundary point k = (0, 1, 0), 262 meV lower, near which its branches part by 2αk, with α of 0.12 eV Å along [0 1 0] and next to nothing across it.", "Spins at the conduction edge: the band's two branches lie 32 meV apart. The edge lies 0.034 Å⁻¹ from the zone-boundary point k = (0, 1, 0), where time reversal makes them meet, and 8.6 meV lower than the band there. Near that point they part by 2αk, with a linear coefficient α of 0.48 eV Å along [1 0 0], 0.15 along [0 1 0], and next to nothing at right angles to both. The spins turn the opposite way to k as k goes round the point, in Dresselhaus's pattern. Their component along any one axis makes up at most 56% of their squared length, with each direction of k weighted by its splitting squared. Rashba's pattern makes up 0% of the spins' squared length, with the same weights.", "The remaining notes are on the crystal's structure and ground state.", "Learned potentials relaxed some other structures of this formula and put them higher, and DFT didn't calculate them, so one may still be lower."]}, "run_times": {"this_property": ["r²SCAN single point, 2 runs (10 atoms): 8 s (40 k-points) and 59 s (144 k-points) on 4 vCPUs (Intel Xeon).", "r²SCAN single point with band energies, 2 runs (10 atoms, 40 k-points): 12 s (bands at 17 k-points) and 24 s (bands at 62 k-points) on 4 vCPUs.", "r²SCAN+SOC single point with band energies (10 atoms, 40 k-points, with a search for the band edges over many further k-points): 25 s on 16 vCPUs (AMD EPYC).", "Together these used 14 vCPU-minutes."]}}